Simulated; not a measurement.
{"formula": "PdS", "space_group": "P4_2/m", "property": "relaxed structure and ground state", "method": {"name": "PBE0", "program": "dft", "in_general": "The crystal is relaxed with density functional theory in a plane-wave PAW code, using PBE0, a hybrid functional with a quarter of exact exchange, with spin. DFT starts from a learned potential's guess (PET-MAD or PET-OMat) where that lies near the starting structure, and from the starting structure too where the guess goes far. A few collinear magnetic orders are tried wherever a moment survives, and the relaxation keeps the starting symmetry unless such an order lowers it. All this is at 0 K, for perfectly ordered crystals, without zero-point energy, spin–orbit coupling, a Hubbard U or long-range dispersion forces. Here r²SCAN relaxes each crystal first and searches its magnetic orders. PBE0 then relaxes it again on a coarser k-mesh, and its energy is corrected to the usual mesh by the change that r²SCAN shows between the two. In HSE06, where we tested it, that leaves an error of about 2 meV per atom in an insulator, and up to 20 in a metal. Where both functionals give a crystal no moments and a gap of over 0.15 eV, and r²SCAN shows that the coarser mesh displaces its structure, that is corrected in the same way.", "caveats": ["Here k is in the reciprocal axes of the conventional cell. PBE0 is meant for wide gaps. In our tests, those that it put under 5 eV were 0.5 eV too wide on average, though ZnO's and AgCl's were a little too narrow."]}, "structure": {"cell": {"a": 6.452, "c": 6.618}, "sites": [["Pd", "2c", 0, 0.5, 0], ["Pd", "2e", 0, 0, 0.25], ["Pd", "4j", 0.4665, 0.2558, 0], ["S", "8k", 0.1926, 0.3082, 0.228]], "relaxed_in": "PBE0", "starting_structure": "a measured one from the Crystallography Open Database", "before_relaxation": {"space_group": "P4_2/m", "cell": {"a": 6.429, "c": 6.611}, "sites": [["Pd", "2c", 0, 0.5, 0], ["Pd", "2e", 0, 0, 0.25], ["Pd", "4j", 0.4678, 0.2571, 0], ["S", "8k", 0.1936, 0.3075, 0.229]]}}, "values": {"volume_Å3_per_atom": 17.22, "density_g_per_cm3": 6.68, "formation_energy_eV_per_atom": -0.553, "band_gap_eV": 1.53, "least_direct_gap_eV": 1.77, "magnetic_order": "none"}, "measured": ["Measured at an unlisted temperature: a = 6.429 Å and c = 6.611 Å (Brese et al., Acta Crystallographica C, 1985; COD 9013399). The relaxed volume is 0.8% larger. In the measured cell, the relaxed fractional coordinates put every atom within 0.02 Å of its measured place."], "notes_on_the_results": {"notes": ["Relaxed PdS: space group P4_2/m, 16 atoms in the primitive cell, 17.22 Å³ per atom, 6.68 g/cm³", "Neighbours: Pd1 has 8 S (4 at 2.31 and 4 at 3.34 Å) [PdS₄ square, angles 81 to 99°]. Pd2 has 4 S at 2.35 Å [PdS₄ square]. Pd3 has 4 S at 2.35 Å [PdS₄ square, angles 80 to 100°]. S has 5 Pd (1 at 2.31, 3 at 2.35 and 1 at 3.34 Å). The shortest Pd–Pd distance is 3.18 Å.", "Formation energy: −0.553 eV per atom, from fcc Pd (space group Fm-3m, ferromagnetic in the lowest state that our search found in PBE0, unlike the real metal) and orthorhombic S₈ (space group Fddd).", "Magnetism: no moments. No lower state with moments came from a search in r²SCAN, or from a start with high spins in PBE0.", "r²SCAN had relaxed the crystal to 17.38 Å³ per atom.", "Band gap (PBE0): 1.53 eV, indirect, from a point near k = (0.49, 0, 0) to Γ. The least direct gap is 1.77 eV, at Γ. On this structure r²SCAN's gap is 0.18 eV, from Z to Γ, and its least direct gap is 0.31 eV. Here k is in the reciprocal axes of the conventional cell. PBE0 is meant for wide gaps. In our tests, those that it put under 5 eV were 0.5 eV too wide on average, though ZnO's and AgCl's were a little too narrow."]}, "run_times": {"this_calculation": ["r²SCAN single point, 6 runs (16 atoms): from 6 s (32 k-points) to 10 s (128 k-points) on 4 vCPUs, summing to 55 s.", "r²SCAN relaxation (16 atoms, 96 k-points, 5 steps): 27 s on 4 vCPUs (Intel Xeon Platinum 8259CL).", "PBE0 single point, 3 runs (16 atoms): from 16 s (32 k-points) to 31 s (32 k-points, spin-polarised) on 16 vCPUs (AMD EPYC), summing to 72 s.", "PBE0 single point, 2 runs (16 atoms, 32 k-points): 81 s (spin-polarised) and 83 s on 16 vCPUs.", "PBEsol+U single point (16 atoms, 3×3×3 k-mesh, spin-polarised): 8 s on 4 vCPUs (Intel Xeon 6975P-C).", "PBE0 relaxation (16 atoms, 32 k-points, 5 steps): 83 s on 16 vCPUs (Intel Xeon).", "r²SCAN single point with band energies (16 atoms, 96 k-points, bands at 87 k-points): 16 s on 16 vCPUs (Intel Xeon).", "r²SCAN single point with band energies (16 atoms, 96 k-points, bands at 6 k-points): 7 s on 4 vCPUs (AMD EPYC).", "PBE0 single point with band energies (16 atoms, 54 k-points, bands at 4 k-points): 52 s on 16 vCPUs (Intel Xeon).", "Together these used 1.8 vCPU-hours."]}}